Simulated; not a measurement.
{"formula": "NbSb2", "space_group": "C2/m", "property": "phonon spectrum", "method": {"name": "harmonic phonons by finite displacements in r²SCAN", "program": "The DFT code for the forces and phonopy 4.13 for the interpolation, with our own scripts for the force constants and sums", "known_error": "In our tests on crystals that r²SCAN makes metals without moments, the entropy at 298 K was typically 2% from the measured one and at worst 13% too low (13 crystals), the highest optical frequency at Γ, without any longitudinal shift, typically 4% and at worst 14% (14), and the zone's boundary wasn't tested."}, "notes": ["The force constants are from frozen waves at 14 distinct wavevectors, on a superlattice that is at least 14 Å across.", "The electrons are smeared by 0.15 eV, which weakens any anomaly that comes from the Fermi surface.", "The sums over the modes are given whether or not the crystal survives to each temperature, and leave out anharmonicity, thermal expansion and the electrons' part.", "The k-points can move a metal's low modes far: in our tests a denser mesh raised one by half in one metal, and made a large imaginary one real in another.", "An instability that the Fermi surface causes between the calculated wavevectors could be missed, as could a weak one to a uniform strain.", "The Debye temperature is that of a Debye spectrum with the same mean frequency, and can lie far from the usual one, which rests on the sound waves.", "The dispersion's lines are in the reciprocal axes of the conventional cell, and run from Γ up to the wave that doubles the primitive cell. A point with * is interpolated, which is least sure for the lowest branches, and can make a real mode imaginary.", "Wavevectors q are in the reciprocal axes of the conventional cell.", "The values leave out spin–orbit coupling."], "caution": "Some of these results are doubtful; see the notes after them.", "values": {"has_imaginary_modes": false, "highest_frequency_cm-1": 245, "optical_frequencies_at_gamma_cm-1": [95, 109, 115, 121, 124, 132, 143, 153, 195, 201, 201, 213, 215, 228, 245], "frequencies_at_zone_boundary_cm-1": {"q = (0, 0, 1/2)": [60, 63, 71, 77, 96, 106, 119, 124, 127, 145, 154, 188, 200, 201, 212, 226, 235, 237], "q = (1, 0, 1/2)": [65, 75, 105, 109, 112, 117, 123, 129, 140, 154, 163, 166, 193, 198, 211, 224, 232, 238], "q = (1, 0, 0)": [78, 88, 101, 101, 111, 112, 117, 125, 147, 162, 163, 174, 192, 197, 208, 219, 224, 243], "q = (1/2, 1/2, 1/2)": [84, 104, 115, 118, 123, 128, 132, 141, 141, 156, 159, 188, 195, 195, 215, 218, 225, 226], "q = (1/2, 1/2, 0)": [90, 104, 114, 122, 124, 126, 133, 140, 144, 151, 155, 184, 193, 202, 214, 219, 219, 228]}, "dispersion_cm-1": {"(ζ, 0, 0)": {"ζ = 0": [0, 0, 0, 95, 109, 115, 121, 124, 132, 143, 153, 195, 201, 201, 213, 215, 228, 245], "ζ = 1/4*": [28, 29, 49, 97, 107, 116, 121, 124, 132, 140, 158, 193, 199, 202, 213, 220, 228, 244], "ζ = 1/2": [53, 55, 93, 101, 103, 117, 118, 123, 132, 141, 163, 187, 196, 200, 214, 224, 233, 240], "ζ = 3/4*": [73, 75, 100, 105, 110, 114, 124, 124, 131, 151, 166, 180, 193, 198, 211, 221, 228, 241], "ζ = 1": [78, 88, 101, 101, 111, 112, 117, 125, 147, 162, 163, 174, 192, 197, 208, 219, 224, 243]}, "(0, ζ, 0)": {"ζ = 0": [0, 0, 0, 95, 109, 115, 121, 124, 132, 143, 153, 195, 201, 201, 213, 215, 228, 245], "ζ = 1/4*": [57, 74, 91, 103, 106, 121, 128, 136, 141, 148, 149, 192, 203, 207, 207, 212, 224, 237], "ζ = 1/2": [90, 107, 107, 123, 125, 132, 135, 142, 144, 150, 152, 189, 192, 197, 216, 219, 220, 228], "ζ = 3/4*": [90, 90, 108, 113, 121, 122, 126, 129, 146, 153, 163, 178, 198, 204, 210, 218, 222, 234], "ζ = 1": [78, 88, 101, 101, 111, 112, 117, 125, 147, 162, 163, 174, 192, 197, 208, 219, 224, 243]}, "(0, 0, ζ)": {"ζ = 0": [0, 0, 0, 95, 109, 115, 121, 124, 132, 143, 153, 195, 201, 201, 213, 215, 228, 245], "ζ = 1/8*": [17, 20, 28, 92, 106, 116, 122, 125, 132, 141, 154, 194, 200, 202, 213, 217, 228, 244], "ζ = 1/4*": [34, 40, 54, 84, 98, 117, 123, 126, 129, 141, 155, 191, 200, 202, 213, 221, 230, 243], "ζ = 3/8*": [48, 58, 72, 80, 88, 116, 121, 123, 126, 143, 155, 189, 199, 201, 212, 224, 232, 240], "ζ = 1/2": [60, 63, 71, 77, 96, 106, 119, 124, 127, 145, 154, 188, 200, 201, 212, 226, 235, 237]}}, "density_of_states": {"bin_width_cm-1": 20, "percent_of_modes": [0, 0, 2, 4, 7, 14, 19, 13, 2, 10, 16, 11, 1]}, "mean_frequency_cm-1": 154, "mean_frequency_by_element_cm-1": {"Nb": 192, "Sb": 136}, "debye_temperature_of_the_mean_frequency_K": 296, "widest_gap_cm-1": 0, "zero_point_energy_meV_per_atom": 28.7, "vibrational_free_energy_meV_per_atom": {"50 K": 28, "100 K": 25, "200 K": 5, "298 K": -26, "600 K": -163, "1000 K": -404}, "vibrational_entropy_J_per_K_mol_atoms": {"50 K": 3.0, "100 K": 11.4, "200 K": 25.2, "298 K": 34.5, "600 K": 51.4, "1000 K": 64.1}, "isochoric_heat_capacity_J_per_K_mol_atoms": {"50 K": 7.3, "100 K": 16.7, "200 K": 22.3, "298 K": 23.7, "600 K": 24.6, "1000 K": 24.8}, "isochoric_specific_heat_at_298_K_J_per_g_K": 0.211, "mean_on_site_force_constant_N_per_m": {"Nb": 213, "Sb": 145}, "rms_displacement_along_one_axis_at_298_K_Å": {"Nb": 0.06, "Sb": 0.069}, "rms_displacement_along_one_axis_at_0_K_Å": {"Nb": 0.033, "Sb": 0.034}, "rms_displacement_by_axis_at_298_K_Å": {"Nb": {"a": 0.059, "b": 0.063, "c": 0.059}, "Sb": {"a": 0.066, "b": 0.073, "c": 0.068}}}, "structure": {"cell": {"a": 10.283, "b": 3.677, "c": 8.401, "beta": 120.07}, "sites": [["Nb", "4i", 0.1519, 0, 0.1907], ["Sb", "4i", 0.1489, 0, 0.5355], ["Sb", "4i", 0.4047, 0, 0.1093]], "relaxed_in": "r²SCAN", "starting_structure": "a measured one from the Crystallography Open Database"}, "ground_state": {"method": "r²SCAN", "program": "dft", "energy_above_hull_meV_per_atom": 0, "magnetic_order": "none"}, "notes_on_the_results": {"notes": ["The zone's boundary is listed only where a wave doubles the cell. The softest mode there has 69% of its kinetic energy on Sb and 31% on Nb, and moves the atoms mostly along a. Sb moves furthest.", "The spectrum has no gap wider than 6 cm⁻¹.", "It's calculated as a metal, without LO–TO splitting, so if the real crystal has a gap, the top of each band of modes may be too low.", "The remaining notes are on the crystal's structure and ground state.", "Learned potentials relaxed some other structures of this formula and put them higher, and DFT didn't calculate them, so one may still be lower."]}, "run_times": {"this_property": ["r²SCAN single point, 107 runs: from 15 s (6 atoms, 768 k-points) to 3.2 min (24 atoms, 192 k-points) on 16 vCPUs, summing to 2.2 h.", "phonopy, phonon spectrum and thermal properties from given force constants (6 atoms): 2 s on 4 vCPUs (AMD EPYC).", "phonopy, phonon density of states from given force constants (6 atoms): 2 s on 4 vCPUs (AMD EPYC).", "phonopy, phonon dispersion from given force constants (6 atoms): 1 s on 4 vCPUs (AMD EPYC).", "Together these used 35 vCPU-hours."]}}